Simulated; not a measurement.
{"formula": "CoV3(PO4)6", "space_group": "P1", "property": "magnetic ground state among collinear orders", "method": {"name": "r²SCAN+U (U = 2.3 eV on Co and 1 eV on V)", "program": "dft", "known_error": "On oxides and halides with a U in our tests, it told rightly whether a magnet has a net moment or is an antiferromagnet in 158 of 184, missed measured ordered moments by 0.3 μB on average, and gave an order to 10 of 11 that really have none. Its competing phases and elements may have used any of our builds. Put on one zero, their energies agreed within 0.13 meV per atom in nine of ten, but about one magnetic run in fifty ended in another state."}, "notes": ["The moments are spins alone, and a site's is that within a sphere whose radius is about 0.4 of its atom's shortest bond.", "A label such as O23 counts that element's sites, in the structure's order.", "In our tests on oxides, the gap in r²SCAN with a U missed measured ones by 0.5 eV on average, and was about as often too wide as too narrow.", "With a U, an order of the d orbitals can distort a crystal far more than it really does."], "caution": "Some of these results are doubtful; see the notes after them.", "values": {"magnetic_order": "ferromagnetic", "kind_of_order_is_decided_in_this_method": false, "net_moment_μB_per_formula_unit": 4.0, "magnetisation_T": 0.11, "site_moments_μB": {"Co": 3.11, "O23": 0.1, "O1": 0.06, "O8": 0.06, "O17": 0.06, "O2": 0.11, "O24": 0.06}, "list_of_orders": [{"order": "spins opposed in none of the Co–Co pairs at 8.28 Å, none at 8.30 Å and all at 8.60 Å", "energy_meV_per_magnetic_atom": -0.8}, {"order": "spins opposed in none of the Co–Co pairs at 8.28 Å, all at 8.30 Å and none at 8.60 Å", "energy_meV_per_magnetic_atom": -0.7}, {"order": "spins opposed in all of the Co–Co pairs at 8.28 Å, none at 8.30 Å and all at 8.60 Å", "energy_meV_per_magnetic_atom": -0.7}, {"order": "spins opposed in all of the Co–Co pairs at 8.28 Å, all at 8.30 Å and none at 8.60 Å", "energy_meV_per_magnetic_atom": -0.6}, {"order": "parallel spins", "energy_meV_per_magnetic_atom": 0}]}, "structure": {"cell": {"a": 8.278, "b": 8.296, "c": 8.602, "alpha": 90.29, "beta": 118.54, "gamma": 119.84}, "sites": [["Co", "1a", 0, 0, 0], ["V", "1a", 0.4327, 0.7184, 0.1492], ["V", "1a", 0.4426, 0.2241, 0.6615], ["V", "1a", 0.9951, 0.4992, 0.4933], ["P", "1a", 0.2097, 0.827, 0.3224], ["P", "1a", 0.2241, 0.8933, 0.8285], ["P", "1a", 0.4943, 0.6087, 0.8259], ["P", "1a", 0.499, 0.3895, 0.323], ["P", "1a", 0.9363, 0.1126, 0.322], ["P", "1a", 0.9376, 0.3344, 0.8248], ["O", "1a", 0.0292, 0.831, 0.1606], ["O", "1a", 0.0497, 0.8794, 0.8534], ["O", "1a", 0.0969, 0.6293, 0.3565], ["O", "1a", 0.1092, 0.7381, 0.6478], ["O", "1a", 0.1216, 0.5282, 0.9887], ["O", "1a", 0.1448, 0.1576, 0.5031], ["O", "1a", 0.2673, 0.5339, 0.6476], ["O", "1a", 0.3291, 0.2031, 0.1633], ["O", "1a", 0.3506, 0.995, 0.5032], ["O", "1a", 0.3589, 0.0931, 0.8062], ["O", "1a", 0.3783, 0.8299, 0.2862], ["O", "1a", 0.3981, 0.8766, 0.9935], ["O", "1a", 0.4591, 0.5548, 0.2874], ["O", "1a", 0.472, 0.6033, 0.9941], ["O", "1a", 0.5162, 0.3654, 0.5058], ["O", "1a", 0.5362, 0.4494, 0.8069], ["O", "1a", 0.671, 0.8043, 0.8425], ["O", "1a", 0.7176, 0.2739, 0.8073], ["O", "1a", 0.7286, 0.4719, 0.3519], ["O", "1a", 0.736, 0.9111, 0.2895], ["O", "1a", 0.8859, 0.2634, 0.3477], ["O", "1a", 0.9045, 0.3747, 0.6417], ["O", "1a", 0.9592, 0.1223, 0.1583], ["O", "1a", 0.9756, 0.1761, 0.8466]], "relaxed_in": "r²SCAN+U (U = 2.3 eV on Co and 1 eV on V)", "starting_structure": "a calculated one from the Materials Project"}, "ground_state": {"method": "r²SCAN+U", "program": "dft", "energy_above_hull_meV_per_atom": 38}, "notes_on_the_results": {"notes": ["By their coarse meshes of k-points, the list's energies can be several meV off.", "The crystal's relaxation began in space group R3 with 34 atoms in the primitive cell, and didn't keep that symmetry.", "The magnetic order is undecided, since the lowest states are too close to rank with confidence. One of them has opposed spins and no net moment, and the values are for another. The spins lie 8.3 Å or more apart and hardly couple, so they would be paramagnetic at all but the lowest temperatures.", "No state is clearly lower than this one, of those found from nine collinear starts. The list's distances and energies, per Co, are from rougher runs with fewer k-points, on the structure relaxed from parallel spins. With the full k-points, and relaxed only where that promised a gain, the best other state lies 0.3 meV per Co lower. That is so slight that parallel spins are shown by convention. The list leaves out further states, from −0.1 up.", "The electrons with a U may settle in several states, and this is the lowest that a search found in this cell. The orbitals with a U have less symmetry than the starting structure, and the atoms were free to follow. A run that starts from free atoms' orbitals, with high parallel spins, ends instead in a metal. That lies 16 meV per atom above the lowest state that a search of the orbitals finds, with both on a starting guess that a learned potential had relaxed and DFT hadn't."]}}